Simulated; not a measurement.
{"formula": "YMgB5O10", "space_group": "P2_1/c", "property": "electric field gradients and quadrupole couplings", "method": {"name": "r²SCAN", "program": "dft", "known_error": "In our tests on 74 crystals, 83 quadrupole couplings of various elements lay typically 10% from the measured ones, and within 25% four times in five, though small ones can be far off."}, "notes": ["The gradients are for atoms at rest. Vzz is the tensor's principal value of largest size. A coupling is the size of eQVzz/h, for the isotope's tabulated quadrupole moment Q (Stone, IAEA, INDC(NDS)-0833, 2021). A site's number counts its element's sites in the structure's order.", "The remaining notes are on the crystal's structure and ground state.", "The gap in r²SCAN is typically 20 to 30% too narrow, by our tests."], "caution": "Some of these results are doubtful; see the notes after them.", "structure": {"cell": {"a": 8.545, "b": 7.576, "c": 12.268, "beta": 130.49}, "sites": [["Y", "4e", 0.0537, 0.1885, 0.2397], ["Mg", "4e", 0.4726, 0.5914, 0.8719], ["B", "4e", 0.0876, 0.6732, 0.6048], ["B", "4e", 0.1537, 0.5994, 0.9948], ["B", "4e", 0.2775, 0.0316, 0.0546], ["B", "4e", 0.3421, 0.5762, 0.258], ["B", "4e", 0.4768, 0.1889, 0.9113], ["O", "4e", 0.0253, 0.7285, 0.9796], ["O", "4e", 0.0929, 0.1072, 0.9174], ["O", "4e", 0.1165, 0.5494, 0.8748], ["O", "4e", 0.1959, 0.7097, 0.231], ["O", "4e", 0.234, 0.5282, 0.6481], ["O", "4e", 0.3128, 0.0893, 0.8033], ["O", "4e", 0.3128, 0.5337, 0.127], ["O", "4e", 0.3271, 0.6269, 0.5086], ["O", "4e", 0.4223, 0.1499, 0.4269], ["O", "4e", 0.4524, 0.1506, 0.1341]], "relaxed_in": "r²SCAN", "starting_structure": "a calculated one from the Open Quantum Materials Database"}, "values": {"sites": {"Y": {"Vzz_1e21_V_per_m2": -11.5, "asymmetry": 0.51}, "Mg": {"Vzz_1e21_V_per_m2": 1.64, "asymmetry": 0.37, "isotope": "25Mg", "quadrupole_coupling_size_MHz": 7.91, "highest_NQR_line_MHz": 2.32}, "B1": {"Vzz_1e21_V_per_m2": 0.23, "asymmetry": 0.38, "Vzz_axis": "at 37° to its shortest bond (to O)", "isotope": "11B", "quadrupole_coupling_size_MHz": 0.227, "highest_NQR_line_MHz": 0.116}, "B2": {"Vzz_1e21_V_per_m2": 2.55, "asymmetry": 0.32, "Vzz_axis": "at 88° to its shortest bond (to O)", "isotope": "11B", "quadrupole_coupling_size_MHz": 2.51, "highest_NQR_line_MHz": 1.27}, "B3": {"Vzz_1e21_V_per_m2": -0.35, "asymmetry": 0.5, "Vzz_axis": "at 18° to its shortest bond (to O)", "isotope": "11B", "quadrupole_coupling_size_MHz": 0.343, "highest_NQR_line_MHz": 0.178}, "B4": {"Vzz_1e21_V_per_m2": 0.33, "asymmetry": 0.42, "Vzz_axis": "at 77° to its shortest bond (to O)", "isotope": "11B", "quadrupole_coupling_size_MHz": 0.323, "highest_NQR_line_MHz": 0.166}, "B5": {"Vzz_1e21_V_per_m2": 2.63, "asymmetry": 0.21, "Vzz_axis": "at 90° to its shortest bond (to O)", "isotope": "11B", "quadrupole_coupling_size_MHz": 2.58, "highest_NQR_line_MHz": 1.3}, "O1": {"Vzz_1e21_V_per_m2": 8.21, "asymmetry": 0.43, "isotope": "17O", "quadrupole_coupling_size_MHz": 5.08, "highest_NQR_line_MHz": 1.48}, "O2": {"Vzz_1e21_V_per_m2": 8.12, "asymmetry": 0.61, "isotope": "17O", "quadrupole_coupling_size_MHz": 5.03, "highest_NQR_line_MHz": 1.42}, "O3": {"Vzz_1e21_V_per_m2": 5.48, "asymmetry": 0.98, "isotope": "17O", "quadrupole_coupling_size_MHz": 3.39, "highest_NQR_line_MHz": 0.9}, "O4": {"Vzz_1e21_V_per_m2": 8.12, "asymmetry": 0.81, "isotope": "17O", "quadrupole_coupling_size_MHz": 5.03, "highest_NQR_line_MHz": 1.37}, "O5": {"Vzz_1e21_V_per_m2": 8.01, "asymmetry": 0.93, "isotope": "17O", "quadrupole_coupling_size_MHz": 4.96, "highest_NQR_line_MHz": 1.33}, "O6": {"Vzz_1e21_V_per_m2": 7.52, "asymmetry": 0.54, "isotope": "17O", "quadrupole_coupling_size_MHz": 4.66, "highest_NQR_line_MHz": 1.33}, "O7": {"Vzz_1e21_V_per_m2": 7.71, "asymmetry": 0.72, "isotope": "17O", "quadrupole_coupling_size_MHz": 4.77, "highest_NQR_line_MHz": 1.32}, "O8": {"Vzz_1e21_V_per_m2": 8.21, "asymmetry": 0.48, "isotope": "17O", "quadrupole_coupling_size_MHz": 5.08, "highest_NQR_line_MHz": 1.46}, "O9": {"Vzz_1e21_V_per_m2": 4.91, "asymmetry": 0.84, "isotope": "17O", "quadrupole_coupling_size_MHz": 3.04, "highest_NQR_line_MHz": 0.825}, "O10": {"Vzz_1e21_V_per_m2": -9.16, "asymmetry": 0.9, "isotope": "17O", "quadrupole_coupling_size_MHz": 5.67, "highest_NQR_line_MHz": 1.52}}}, "ground_state": {"method": "r²SCAN", "program": "dft", "energy_above_hull_meV_per_atom": 0, "magnetic_order": "none"}, "notes_on_the_results": {"notes": ["By Löwdin's projections, B2's p orbital along the axis of Vzz holds 0.53 electrons, and the two across it 0.64 each on average; B3's p orbital along the axis of Vzz holds 0.59 electrons, and the two across it 0.58 each on average; B5's p orbital along the axis of Vzz holds 0.52 electrons, and the two across it 0.63 each on average. These counts move charge from anions to cations, so they compare only between sites with like neighbours, and to about 0.03 electron. In our tests an imbalance of under 0.2 electron followed the gradient poorly.", "Where the asymmetry is near 1, Vzz's sign and axis say little."]}, "run_times": {"this_property": ["r²SCAN single point with electric field gradients (68 atoms, 72 k-points): 26 s on 16 vCPUs (AMD EPYC).", "r²SCAN single point (68 atoms, 72 k-points): 36 s on 16 vCPUs (AMD EPYC).", "Together these used 17 vCPU-minutes."]}}